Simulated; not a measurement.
{"material": "amorphous HfAl₂O₅", "defect": "interstitial B", "method": "These results are calculated by density functional theory, in the hybrid HSE06 unless a key names another functional. The film is modelled by 6 periodic cells, with no surface, which were chosen from 8 for a low energy and a wide gap. First the learned potential PET-MAD-S 1.6 quenched them from the melt at about 70 K/ps, with springs to keep hot anions from pairing. r²SCAN then aged each by keeping whichever of over 100 local disturbances lowered it, and r²SCAN+rVV10 relaxed it to zero stress. Plain r²SCAN then relaxed its atoms once more. Each site is a random hollow of a cell. The film only relaxes about the defect, and isn't melted or annealed with it, so an impurity that was there during growth may be bonded otherwise. The search can move the defect by a bond or more, and to another place at each charge. Our plane-wave PAW DFT code relaxed each charge at fixed volume and spin, first in r²SCAN (500 eV) from distorted starts and from the neighbouring charges' structures, and then in HSE06 (450 eV) from the best of those, at the k-point (¼, ¼, ¼), with Γ too for the band edges. Spin–orbit coupling and zero-point motion are left out. Charged cells have Kumagai and Oba's correction, and vertical levels that of Gake et al., both in our own code, with the film's dielectric constants from perturbation theory in r²SCAN, at Γ in one to three of its cells.", "known_error": "In our tests, mostly on vacancies, H and main-group guests in oxides and nitrides, a site's thermodynamic level in HSE06 moved by 0.05 eV in VASP at the same structures (root mean square), by 0.2 in a cell four times as large, and by 0.2 with 60% more starts, which moved a mean of six sites by 0.1. Most hardly moved, and a few by 1 eV or more. Those starts moved HSE06's vertical levels by 0.4 eV, and formation energies in both HSE06 and r²SCAN by 0.2, apart from two sites in Si₃N₄. Where we compared them, HSE06's gaps of such cells lay from about 1.5 eV under measured ones (SiO₂ and AlN) to about 1 over (Nb₂O₅), so whether a level near an edge is in a real film's gap isn't settled.", "check_against_measurements": "In HSE06, eleven vertical levels in amorphous oxides were 0.9 eV from measured absorption, photoemission and detrapping energies (root mean square), which misses our bar of 0.6, though an absorption also has the attraction that these leave out. The error in a change was 1.2 eV, against 2.1 for predicting none. HSE06's thermodynamic levels in two silicate glasses failed against redox potentials in melts: under 80% of pairs were in order, and changes were worse than predicting none. A melt compensates each charge and these cells don't, and the errors follow the defect's charge, by about 1 eV for each unit.", "definitions": "A level is the Fermi level at which two relaxed charges are equal in energy, whatever barrier lies between them. A vertical level keeps the atoms of its first charge, and has no attraction between electron and hole. Each method's edges are its own highest filled and lowest empty levels of the same cell with nothing added. They can be tail states, and they and the film's own traps can lie on the miscoordinated atoms that a fast quench leaves. U is the level at which a charge gains an electron less that at which it loses one. It is given only at sites where every carrier is on or beside the defect, and the spin on the B changes in both steps with no bond between anions made or broken, so its mean needn't be the difference of the mean levels. A carrier counts as spread if under about half of it lies in a sphere of 15 atoms' volume. So small a cell can't hold a shallow, hydrogen-like state. A state with no unpaired electron is spin-restricted. Each method has its own state of each charge, which is the lowest that it found, except that one with a spread carrier has to be 0.7 eV lower to count, and one with a carrier trapped elsewhere 0.5 eV. Charges that weren't tried can be lower, as the film itself can trap further carriers. A bond is any contact within 0.45 Å of the covalent radii's sum that no third atom bridges at over 80°. Formation energies have the Fermi level at the method's own valence edge, and exchange atoms with α-rhombohedral B. They leave out what the glass itself gained, where undoing the defect shows a gain. If the B held all the change, its formal valence would be the charge.", "charges_tried": ["+3", "+2", "+1"], "sites": 6, "levels": [{"charges": "+3/+2", "above_valence_edge_in_hse06_ev": {"mean": 4.36, "standard_deviation": 0.38, "sites": 6}, "below_conduction_edge_in_hse06_ev": {"mean": 1.37, "standard_deviation": 0.3, "sites": 6}, "above_valence_edge_by_site_in_hse06_ev": [4.87, 4.17, 4.75, 4.27, 4.29, 3.84], "above_valence_edge_where_all_carriers_are_on_or_beside_the_defect_in_hse06_ev": {"mean": 4.26, "standard_deviation": 0.33, "sites": 5}, "above_valence_edge_in_r2scan_ev": {"mean": 3.46, "standard_deviation": 0.38, "sites": 6}, "notes_on_hse06": ["At 1 of the 6 sites a carrier lies mainly on the film's atoms beyond the defect's first neighbours at charge +2, in a trap that the film has anyway or that the defect made."]}, {"charges": "+2/+1", "above_valence_edge_in_hse06_ev": {"mean": 3.37, "standard_deviation": 0.61, "sites": 6}, "below_conduction_edge_in_hse06_ev": {"mean": 2.36, "standard_deviation": 0.52, "sites": 6}, "above_valence_edge_by_site_in_hse06_ev": [4.37, 3.46, 3.11, 2.58, 3.04, 3.64], "above_valence_edge_where_all_carriers_are_on_or_beside_the_defect_in_hse06_ev": {"mean": 3.17, "standard_deviation": 0.41, "sites": 5}, "above_valence_edge_in_r2scan_ev": {"mean": 2.58, "standard_deviation": 0.61, "sites": 6}, "notes_on_hse06": ["At 1 of the 6 sites a carrier lies mainly on the film's atoms beyond the defect's first neighbours at charge +2, in a trap that the film has anyway or that the defect made."]}, {"charges": "+3/+1", "above_valence_edge_in_hse06_ev": {"mean": 3.87, "standard_deviation": 0.41, "sites": 6}, "below_conduction_edge_in_hse06_ev": {"mean": 1.87, "standard_deviation": 0.29, "sites": 6}, "above_valence_edge_by_site_in_hse06_ev": [4.62, 3.82, 3.93, 3.42, 3.67, 3.74], "above_valence_edge_in_r2scan_ev": {"mean": 3.02, "standard_deviation": 0.4, "sites": 6}}], "vertical_levels": [{"from_charge": "+2", "to_charge": "+3", "above_valence_edge_in_hse06_ev": {"mean": 1.64, "standard_deviation": 0.15, "sites": 5}, "below_conduction_edge_in_hse06_ev": {"mean": 4.04, "standard_deviation": 0.3, "sites": 5}, "above_valence_edge_by_site_in_hse06_ev": [null, 1.52, 1.45, 1.83, 1.65, 1.74], "notes_on_hse06": ["At 1 of the 6 sites there is no value, as a carrier lay away from the defect, the orbital nearest the gap wasn't the defect's, the changed state wasn't found on it, or a calculation failed. The mean leaves such sites out."]}, {"from_charge": "+2", "to_charge": "+1", "above_valence_edge_in_hse06_ev": {"mean": 5.37, "standard_deviation": 0.23, "sites": 4}, "below_conduction_edge_in_hse06_ev": {"mean": 0.3, "standard_deviation": 0.23, "sites": 4}, "above_valence_edge_by_site_in_hse06_ev": [null, 5.29, null, 5.27, 5.71, 5.21], "notes_on_hse06": ["At 2 of the 6 sites there is no value, as a carrier lay away from the defect, the orbital nearest the gap wasn't the defect's, the changed state wasn't found on it, or a calculation failed. The mean leaves such sites out."]}, {"from_charge": "+1", "to_charge": "+2", "above_valence_edge_in_hse06_ev": {"mean": 0.88, "standard_deviation": 0.6, "sites": 6}, "below_conduction_edge_in_hse06_ev": {"mean": 4.85, "standard_deviation": 0.66, "sites": 6}, "above_valence_edge_by_site_in_hse06_ev": [0.39, 1.17, 1.4, 0.17, 0.54, 1.64]}], "u_by_charge_in_hse06_ev": {"+2": {"mean": -1.1, "standard_deviation": 0.64, "sites": 5}}, "states_in_hse06": [{"charge": "+3", "sites_where_it_is_the_lowest_of_the_charges_tried_somewhere_in_the_gap": 6, "sites_by_unpaired_electrons": {"0": 6}, "bonds_of_the_added_B": {"O": {"mean_number": 3.5, "mean_length_angstrom": 1.44}}, "formation_energy_in_r2scan_ev": {"mean": -7.0, "standard_deviation": 0.99, "sites": 6}}, {"charge": "+2", "sites_by_where_its_carriers_lie": {"on or beside the defect": 5, "some trapped elsewhere in the film": 1}, "sites_where_it_is_the_lowest_of_the_charges_tried_somewhere_in_the_gap": 0, "sites_by_unpaired_electrons": {"1": 6}, "sites_by_element_with_most_spin": {"B": 5, "Hf": 1}, "the_guests_spin_and_bonds_are_of": "the 5 of these sites with no carrier elsewhere", "spin_on_the_added_B_where_the_state_has_unpaired_electrons": {"mean": 0.45, "standard_deviation": 0.04, "sites": 5}, "bonds_of_the_added_B": {"O": {"mean_number": 3.0, "mean_length_angstrom": 1.44}}, "formation_energy_in_r2scan_ev": {"mean": -3.54, "standard_deviation": 0.7, "sites": 6}}, {"charge": "+1", "sites_by_where_its_carriers_lie": {"on or beside the defect": 6}, "sites_where_it_is_the_lowest_of_the_charges_tried_somewhere_in_the_gap": 6, "sites_by_unpaired_electrons": {"0": 6}, "bonds_of_the_added_B": {"O": {"mean_number": 2.5, "mean_length_angstrom": 1.46}, "Al": {"mean_number": 0.5, "mean_length_angstrom": 2.2}, "Hf": {"mean_number": 0.3, "mean_length_angstrom": 2.52}}, "formation_energy_in_r2scan_ev": {"mean": -0.95, "standard_deviation": 0.62, "sites": 6}}], "film": {"cells": 6, "atoms_in_a_cell": {"Al": 28, "Hf": 14, "O": 70}, "atoms_of_all_its_cells_by_number_of_bonds_in_r2scan": {"Al": {"4": 67, "5": 84, "6": 17}, "Hf": {"5": 4, "6": 35, "7": 39, "8": 6}, "O": {"2": 12, "3": 315, "4": 93}}, "density_in_r2scan_rvv10_g_per_cm3": 5.79, "static_dielectric_constant_in_r2scan": 13.41, "electronic_dielectric_constant_in_r2scan": 3.41, "gap_in_hse06_ev": 5.73, "gap_in_r2scan_ev": 4.59, "cells_found_to_trap_one_hole_stably_with_nothing_added_in_hse06": "6 of 6", "level_of_that_hole_above_valence_edge_in_hse06_ev": {"mean": 0.83, "standard_deviation": 0.22, "sites": 6}, "cells_found_to_trap_one_electron_stably_with_nothing_added_in_hse06": "6 of 6", "level_of_that_electron_above_valence_edge_in_hse06_ev": {"mean": 5.22, "standard_deviation": 0.3, "sites": 6}}, "run_times": ["a batch of r²SCAN relaxations in our DFT code, 137 runs (112 to 113 atoms): 14 to 920 s each on 16 vCPUs (AMD EPYC, Intel Xeon).", "a batch of r²SCAN single points in our DFT code, 6 runs (112 atoms): 10 to 14 s each on 16 vCPUs (AMD EPYC).", "a batch of HSE06 relaxations in our DFT code, 31 runs (112 to 113 atoms): 97 to 966 s each on 16 vCPUs (AMD EPYC, Intel Xeon).", "a batch of HSE06 single points in our DFT code, 12 runs (112 to 113 atoms): 27 to 429 s each on 16 vCPUs (AMD EPYC)."]}